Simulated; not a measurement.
{"property": "capture of carriers at a defect's level", "host": "silicon", "formula": "Si", "space_group": "Fd-3m", "defect": "As on a site of Si next to Pt on a site of Si", "symbol": "As_Si–Pt_Si", "level": "(+1/0)", "series": ["Capture at the levels of As_Si–Pt_Si in silicon", "Capture at the (+1/0) level of As_Si in silicon, alone and with a neighbouring defect", "Capture at the (+1/0) level of Pt_Si in silicon, alone and with a neighbouring defect"], "method": "Every value is calculated by DFT, and not measured, in our plane-wave PAW DFT code. Each is under its method's name: the screened hybrid HSE06; DD-r²SCAN, which is r²SCAN with a share of 1/ε∞ = 0.089 of unscreened exact exchange; the middle-range hybrid HISS; or plain r²SCAN, whose gap is too narrow. The cell has 216 sites, on r²SCAN's lattice, with a shifted 2×2×2 k-mesh and smooth cutoffs centred on 330 eV (HSE06 and HISS) and 570 eV (DD-r²SCAN and r²SCAN). Each charge's start came from a search of many sites, shapes and spins in r²SCAN and HSE06, on an earlier build. HSE06 relaxed those starts. To find two states that a downhill path joins, one charge's structure is then given the other charge and relaxed. Each method relaxed both states at those spins, and followed each along the line through the minima, with closed shells kept unpolarised. Lower electronic states were searched for at both minima's structures, and not at the other points. The points take a looser SCF tolerance than the default, which moved a test's energy by under 0.2 meV. Where the carrier leaves its orbital on the defect, the difference of the two curves is extended as a straight line. Levels have Kumagai and Oba's correction (Phys. Rev. B 89, 195205), and count from that method's own band edges. Cross-sections follow Alkauskas, Yan and Van de Walle (Phys. Rev. B 90, 075202), on each method's anharmonic curves. All take HSE06's electron–phonon coupling with the bands within 26 meV of the edge, uncorrected for the cell's charge, and a point charge's Sommerfeld factor at HSE06's harmonic mean mass. That analysis is by our own code. There is no spin–orbit coupling, dispersion term, vibrational entropy or narrowing of the gap by vibrations.", "lab_check": {"result": "This kind missed most of the marks that were set before it was compared with measurements. Only its levels passed. The figures are HSE06's, mostly for Si, Ge and GaN, and no gate oxide or silicon nitride was checked.", "levels": "Passed in HSE06 and DD-r²SCAN, and missed in the other two. 55 of 57 were found, and missed by 0.13 eV on average (10% of the gap), and by up to 0.67. DD-r²SCAN's missed by 0.13, HISS's by 0.18 and r²SCAN's by 0.28. Differences within a host missed by 0.14 eV, which is 90% of their mean size, though those over 0.2 eV had the right sign in 93% of pairs. The only three in oxides (Ga₂O₃ and ZnO) were all about 0.4 eV too shallow (34 to 71% of their depth). HSE06's gaps of GaN and AlN are 8% too narrow, and the other hybrids' 5 to 16% too wide. Oxides' gaps may be further off.", "relaxation_energies": "Missed. 20 were too large by 0.17 eV on average (53% of the measured mean), as an offset and not a factor, and the other hybrids' were larger still. In GaN about 0.07 eV of that comes from how the measured ones are defined. Changes within a host were good to 28%, and those over 0.1 eV had the right sign in 96% of pairs. Ten phonon energies were 37% too low, largely as they leave out the ions beyond the cell.", "light": "Missed. All 16 energies were too low, by 0.45 eV on average (17%; DD-r²SCAN's missed by 12% and HISS's by 11%) and by up to 1.3 in ZnO, though changes over 0.2 eV within a host all had the right sign. Ten widths in GaN were within 11% on average, but their order was unreliable.", "cross_sections": "Missed badly. 30 of 44 got a value. The 16 that release under three times their relaxation energy were off by a median factor of 10, and by up to 10⁵. The other 14 were off by a median factor of about 6,000, and by up to 10¹⁰ or more, nearly all too low, as were all 7 at attractive centres.", "barriers": "Missed. The cross-sections' own had a value for only 11, which missed by 0.02 eV on average, or as much as their size. Of the 16 classical barriers on the curves, 8 were under 0.1 eV, and the rest were 0.12 to 2.3 eV. So a high barrier or a small cross-section here doesn't show that the real capture is slow."}, "known_error": "A random sample, of 69 levels of 25 defects, was repeated in HSE06 in a cell about twice as large, at one k-point. In gaps over 2 eV the levels moved by 0.3% of the gap on average, the relaxation energies by 1.5% of their mean and the barriers by 5% of theirs. In narrower gaps those were 1.3%, 7% and 27%, the last mostly in a few cases. Cross-sections typically moved under twofold, but at worst by over 10⁵ (in Ge). By the later, fuller set of those repeats, about one in nine distances between the minima, and one in seven Huang–Rhys factors, moved by 10% or more. Searching 26 crossings in all coordinates changed their barriers by about 20% of their mean, and lowered 5 by over 0.1 eV. In a small cell, VASP's HSE06 repeated 172 sums of the two relaxation energies to 0.3% of their mean in the wider gaps, and to 0.5% in the narrower. In one more it ended in another electronic state, and was 55% higher. A barrier that rests on an extended curve is rough. Searching 61 defects again, with three times the random moves, found a lower state at 7 of their 183 stable charges (4%).", "definitions": "Q is the mass-weighted distance along the straight line from the higher charge's minimum (x = 0) to the lower's (x = 1). A charge's relaxation energy is its energy at the other's structure above its own minimum. Its phonon energy is from the cell's curvature along Q about that minimum, and its Huang–Rhys factor counts the phonons in its relaxation. A barrier on the curves is the least classical energy at which the two states meet, with the carrier at its band's edge. Tunnelling or a crossing off the line can make a real activation energy far lower, and a repulsive centre's field adds to it. Marcus's is (released − λ)²/4λ, for the mean relaxation energy λ, where the two are within twofold. A capture is inverted if it releases more than the final charge's relaxation energy. Light's energies are vertical ones, between the level and that band's edge. They're given where they lie in the gap and both charges keep the carrier on the defect, and don't show that it glows. A width is at half height, for a Gaussian. It takes one vibration along the line for all those in the cell, and so is narrower than they would give wherever soft and stiff ones both take part. A cross-section is for direct capture by many phonons alone, into one final structure, and is the coefficient over √(3kT/m), with the density-of-states mass. It leaves out capture through excited or hydrogen-like states, other vibrations, Auger capture and light, so a real one can be far larger. The carrier is taken to be in its band, though many oxides trap holes by themselves. A host's atom between the sites, with an empty site beside it, has sometimes just swung aside by about 1 Å, with its bonds whole. A small v is a vacancy.", "notes_with_values_in_HSE06_unless_they_name_another_method": ["Some of these results are doubtful; see the notes after them."], "band_gap_eV": {"HSE06": 1.14, "DD-r²SCAN": 1.15, "HISS": 1.42, "r²SCAN": 0.77}, "level_above_valence_band_eV": {"HSE06": 0.59, "DD-r²SCAN": 0.56, "HISS": 0.72, "r²SCAN": 0.41}, "distance_between_the_minima_u½Å": {"HSE06": 1.63, "DD-r²SCAN": 1.58, "HISS": 1.64, "r²SCAN": 1.5}, "longest_move_of_an_atom_Å": {"HSE06": 0.11, "DD-r²SCAN": 0.1, "HISS": 0.11, "r²SCAN": 0.1}, "states": [{"charge": 1, "net_spin_μB": 0, "structure_in_HSE06": "One Pt lies on a 4-fold site of Si, with 3 Si at 2.34 Å and 1 As at 2.44 Å. One As lies on a 4-fold site of Si, with 3 Si at 2.38 Å and 1 Pt at 2.44 Å. Those two atoms are 2.44 Å apart.", "relaxation_energy_eV": {"HSE06": 0.13, "DD-r²SCAN": 0.12, "HISS": 0.15, "r²SCAN": 0.1}, "phonon_energy_meV": {"HSE06": 20, "DD-r²SCAN": 20, "HISS": 21, "r²SCAN": 20}, "Huang_Rhys_factor": {"HSE06": 6.4, "DD-r²SCAN": 6.0, "HISS": 6.8, "r²SCAN": 5.2}}, {"charge": 0, "net_spin_μB": 1, "structure_in_HSE06": "One Pt lies on a 4-fold site of Si, with 3 Si at 2.31 to 2.33 Å and 1 As at 2.44 Å. One As lies on a 4-fold site of Si, with 3 Si at 2.37 to 2.38 Å and 1 Pt at 2.44 Å. Those two atoms are 2.44 Å apart.", "relaxation_energy_eV": {"HSE06": 0.12, "DD-r²SCAN": 0.12, "HISS": 0.14, "r²SCAN": 0.08}, "phonon_energy_meV": {"HSE06": 20, "DD-r²SCAN": 20, "HISS": 21, "r²SCAN": 20}, "Huang_Rhys_factor": {"HSE06": 6.2, "DD-r²SCAN": 5.8, "HISS": 6.6, "r²SCAN": 4.0}}], "electron_capture": {"reaction": "As_Si–Pt_Si(+1) + e⁻ → As_Si–Pt_Si(0)", "centre": "attractive", "energy_released_eV": {"HSE06": 0.55, "DD-r²SCAN": 0.58, "HISS": 0.7, "r²SCAN": 0.37}, "barrier_rests_on_an_extended_curve_in": "HSE06, DD-r²SCAN, HISS and r²SCAN", "barrier_on_the_curves_eV": {"HSE06": 0.39, "DD-r²SCAN": "0.5 to 1.0, by where the extension begins", "HISS": 0.59}, "Marcus's_barrier_eV": {"HSE06": 0.35, "DD-r²SCAN": 0.46, "HISS": 0.54, "r²SCAN": 0.21}, "emitted_light_eV": {"HSE06": 0.42, "DD-r²SCAN": 0.47, "HISS": 0.56, "r²SCAN": 0.29}, "its_width_at_0_K_eV": {"HSE06": 0.11, "HISS": 0.12, "r²SCAN": 0.06}, "absorbed_light_that_frees_the_carrier_eV": {"HSE06": 0.67, "DD-r²SCAN": 0.71, "HISS": 0.84, "r²SCAN": 0.47}, "doubts_on_the_cross_section": "In HSE06 the capture releases over three times its relaxation energy, where one vibration gives far too little, and other routes usually take over. An attractive centre often captures much faster through its hydrogen-like states.", "direct_multiphonon_cross_section_at_300_K_cm²": {"HSE06": 1.7e-19, "HISS": 9.3e-22}, "its_range_among_the_hybrids_in_decades": 2.3, "in_HSE06": {"coupling_eV_per_u½Å": 0.0041, "coupling_taken_at": "As_Si–Pt_Si(0)", "Sommerfeld_factor_at_300_K": 7.4, "coefficient_at_300_K_cm³_per_s": 3.6e-12, "cross_section_cm²": {"150 K": 2.8e-21, "450 K": 2e-18}, "its_activation_energy_near_300_K_eV": 0.16}}, "hole_capture": {"reaction": "As_Si–Pt_Si(0) + h⁺ → As_Si–Pt_Si(+1)", "centre": "neutral", "energy_released_eV": {"HSE06": 0.59, "DD-r²SCAN": 0.56, "HISS": 0.72, "r²SCAN": 0.41}, "barrier_rests_on_an_extended_curve_in": "HSE06, DD-r²SCAN, HISS and r²SCAN", "barrier_on_the_curves_eV": {"HSE06": 0.45, "DD-r²SCAN": 0.44, "HISS": 0.58, "r²SCAN": 0.22}, "Marcus's_barrier_eV": {"HSE06": 0.44, "DD-r²SCAN": 0.42, "HISS": 0.6, "r²SCAN": 0.27}, "emitted_light_eV": {"HSE06": 0.47, "DD-r²SCAN": 0.44, "HISS": 0.58, "r²SCAN": 0.3}, "its_width_at_0_K_eV": {"HSE06": 0.12, "DD-r²SCAN": 0.12, "HISS": 0.13, "r²SCAN": 0.11}, "absorbed_light_that_frees_the_carrier_eV": {"HSE06": 0.72, "DD-r²SCAN": 0.68, "HISS": 0.86, "r²SCAN": 0.48}, "doubts_on_the_cross_section": "In HSE06 the capture releases over three times its relaxation energy, where one vibration gives far too little, and other routes usually take over. The coupling is that of one of several orbitals of nearly the same energy, so the carrier's own may differ.", "direct_multiphonon_cross_section_at_300_K_cm²": {"HSE06": 5.5e-20, "DD-r²SCAN": 7.3e-20, "HISS": 1.8e-21, "r²SCAN": 2.1e-17}, "its_range_among_the_hybrids_in_decades": 1.6, "in_HSE06": {"coupling_eV_per_u½Å": 0.012, "coupling_taken_at": "As_Si–Pt_Si(+1)", "Sommerfeld_factor_at_300_K": 1.0, "coefficient_at_300_K_cm³_per_s": 8.6e-13, "cross_section_cm²": {"150 K": 3.8e-22, "450 K": 1.1e-18}, "its_activation_energy_near_300_K_eV": 0.2}}, "agreement_between_methods": {"the_level_lies": {"in the gap's upper half": "HSE06, HISS and r²SCAN", "in the gap's lower half": "DD-r²SCAN"}, "the_electron's_capture_is": {"inverted": "HSE06, DD-r²SCAN, HISS and r²SCAN"}, "the_hole's_capture_is": {"inverted": "HSE06, DD-r²SCAN, HISS and r²SCAN"}, "range_of_λ_among_the_hybrids_as_percent_of_its_mean": 18}, "atoms_in_HSE06": {"orbital_that_takes_the_carrier": "By Löwdin's projections at x = 0.5 and one k-point, which can make like atoms differ, it has 21% on Si2 (mostly p), 19% on Si3 (mostly p) and 17% on Pt1 (mostly d), and 12% on the half of the atoms that is furthest from the defect.", "bonds_and_near_distances_that_change_most_Å_from_+1_to_0": ["Si7–Si2 2.396 → 2.348", "Si8–Si3 2.395 → 2.348", "Si10–Si8 2.388 → 2.357", "Si7–Si9 2.388 → 2.357", "Si1–Pt1 2.338 → 2.309", "Si10–Si11 2.372 → 2.354"], "columns": "atom | place at x = 0, in Å from the defect's middle | move to x = 1, in Å | moments at x = 0 and 1, in μB", "nearest_atoms": ["Pt1 | 0.70 0.70 -0.70 | 0.01 0.05 -0.01 | 0.00 0.25", "As1 | -0.70 -0.70 0.70 | 0.02 0.04 -0.02 | 0.00 0.02", "Si1 | 2.16 -0.40 -2.16 | -0.02 0.03 0.02 | 0.00 0.02", "Si2 | -0.40 2.16 -2.16 | -0.06 -0.07 -0.05 | 0.00 0.12", "Si3 | 2.16 2.16 0.40 | 0.05 -0.07 0.06 | 0.00 0.12", "Si4 | 0.78 -2.02 2.02 | -0.01 0.03 -0.01 | 0.00 0.01", "Si5 | -2.02 -2.02 -0.78 | 0.01 0.03 0.01 | 0.00 0.02", "Si6 | -2.02 0.78 2.02 | 0.00 0.00 0.00 | 0.00 0.00", "Si7 | -1.86 0.79 -3.47 | -0.06 0.02 -0.06 | 0.00 0.05", "Si8 | 3.47 0.79 1.86 | 0.06 0.02 0.06 | 0.00 0.05", "Si9 | -3.26 2.15 -4.84 | -0.04 0.00 -0.04 | 0.00 0.03", "Si10 | 4.84 2.15 3.26 | 0.04 0.00 0.04 | 0.00 0.03", "Si11 | 6.22 0.79 4.63 | 0.02 0.00 0.03 | 0.00 0.01"]}, "curves_in_HSE06": {"columns": "x | Q in u½Å | the cell's energy in eV above its own minimum, of As_Si–Pt_Si(+1) | of As_Si–Pt_Si(0). Brackets mark a point that the curve leaves out, as one charge's electrons are changing their state there or before it, and a dash one that wasn't obtained.", "points": ["-4.71 | -7.67 | 2.559 | –", "-3.36 | -5.48 | 1.380 | –", "-2.17 | -3.53 | 0.592 | –", "-1.04 | -1.70 | 0.139 | (0.241)", "0.00 | 0.00 | 0.000 | 0.122", "0.25 | 0.41 | 0.008 | 0.069", "0.50 | 0.81 | 0.032 | 0.031", "0.75 | 1.22 | 0.072 | 0.008", "1.00 | 1.63 | 0.128 | 0.000", "2.07 | 3.37 | 0.538 | 0.142", "3.19 | 5.20 | (1.228) | 0.601", "4.34 | 7.07 | (1.888) | 1.215", "6.73 | 10.97 | – | 3.428"]}, "host_crystal": {"primitive_cell_Å": ["0.0000 2.7221 -2.7221", "-2.7221 -2.7221 0.0000", "0.0000 2.7221 2.7221"], "supercell_matrix": [[-3, -6, -3], [-3, 0, 3], [-3, 0, -3]], "nearest_image_Å": 16.3, "means_over_directions_in_HSE06": {"optical_permittivity": 11.22, "static_permittivity": 11.2}, "masses_of_one_band_and_valley_in_HSE06": {"electron": {"density_of_states": 0.32, "harmonic_mean": 0.26}, "hole": {"density_of_states": 0.57, "harmonic_mean": 0.22}}}, "notes_on_the_results": {"notes_with_values_in_HSE06_unless_they_name_another_method": ["In DD-r²SCAN the range of the electron's barrier includes an extension from a point at which two orbitals seem to mix, which tends to be too high.", "In DD-r²SCAN the carrier changes its orbital on the defect between the minima. The curves keep to one orbital, so barriers beyond that change are less sure."]}, "run_times": ["HSE06 relaxation and search for lower electronic states in our DFT code, 3 runs (216 atoms): 33 to 39 s each on one H100.", "HSE06 in our DFT code: both charges' relaxations, the points of both curves, and the searches for lower electronic states (216 atoms): 370 s on one H100.", "HSE06 relaxation of the perfect supercell, and band edges in the primitive cell, in our DFT code (216 atoms): 14 s on one H100.", "HSE06 electron–phonon couplings with the band edges in our DFT code (216 atoms): 255 s on one H100.", "DD-r²SCAN in our DFT code: both charges' relaxations, the points of both curves, and the searches for lower electronic states (216 atoms): 1,320 s on one H100.", "DD-r²SCAN relaxation of the perfect supercell, and band edges in the primitive cell, in our DFT code (216 atoms): 26 s on one H200.", "HISS in our DFT code: both charges' relaxations, the points of both curves, and the searches for lower electronic states (216 atoms): 457 s on one H100.", "HISS relaxation of the perfect supercell, and band edges in the primitive cell, in our DFT code (216 atoms): 37 s on one H200.", "r²SCAN in our DFT code: both charges' relaxations, the points of both curves, and the searches for lower electronic states (216 atoms): 5,085 s on 32 vCPUs (AMD EPYC 9755).", "r²SCAN relaxation of the perfect supercell, and band edges in the primitive cell, in our DFT code (216 atoms): 57 s on 32 vCPUs (AMD EPYC)."]}